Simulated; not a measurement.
{"formula": "SnBi3", "space_group": "Pmmn", "property": "plasma frequency and Fermi velocity", "method": {"name": "r²SCAN+rVV10", "program": "The DFT code and BoltzTraP2 26.3.1", "known_error": "In our tests on 28 metals, its plasma frequencies missed the measured ones by 13% in the median and were mostly too high, most of all in the magnets Fe and FeSn, at 1.7 and 2.6 times the measured."}, "notes": ["BoltzTraP2 interpolated the bands from 6380 irreducible k-points. The sums over the Fermi surface are at 300 K, without spin–orbit coupling. The plasma frequency is Drude's, unscreened. All electrons are taken to have one mean free path λ, which isn't calculated. Correlations that make electrons heavier are left out."], "structure": {"origin_choice": 2, "cell": {"a": 6.276, "b": 8.856, "c": 4.811}, "sites": [["Sn", "2a", 0.25, 0.25, 0.026], ["Bi", "2b", 0.25, 0.75, 0.0394], ["Bi", "4e", 0.25, 0.0084, 0.4621]], "relaxed_in": "r²SCAN+rVV10", "starting_structure": "a calculated one from the Alexandria database"}, "values": {"plasma_frequency_eV": 6.28, "rms_fermi_velocity_1e5_m_per_s": 10.6, "resistivity_times_mean_free_path_1e-16_ohm_m2": 14.3, "lowest_plasma_frequency_eV": 3.96, "highest_plasma_frequency_eV": 8.39, "resistivity_times_mean_free_path_along_best_axis_1e-16_ohm_m2": 9.06, "resistivity_times_mean_free_path_along_worst_axis_1e-16_ohm_m2": 28.1}, "ground_state": {"method": "r²SCAN+rVV10", "program": "dft", "energy_above_hull_meV_per_atom": 61, "magnetic_order": "none"}, "notes_on_the_results": {"notes": ["The plasma frequency is 8.39 eV along a, 5.68 along b and 3.96 along c, with a root mean square of 6.28. On their own k-mesh, these sums have 0.45 states per eV and atom at the Fermi level.", "The resistivity times λ is 9.06 × 10⁻¹⁶ Ω m² along a, 15.8 along b and 28.1 along c, with a harmonic mean of 14.3.", "The remaining notes are on the crystal's structure and ground state.", "Spin–orbit coupling takes the ground state's density of states at the Fermi level from 0.42 to 0.57 per eV per atom."]}, "run_times": {"this_property": ["r²SCAN+rVV10 single point with band energies, 13 runs (8 atoms, 180 k-points): from 9 s (bands at 150 k-points) to 72 s (bands at 2,127 k-points) on 16 vCPUs, summing to 8.0 min.", "BoltzTraP2, band interpolation and Boltzmann transport, 5 runs (8 atoms, 6 bands): from 9 s (60 irreducible k-points) to 34 s (2,352 irreducible k-points) on 4 vCPUs (Intel Xeon), summing to 77 s.", "BoltzTraP2, band interpolation and Boltzmann transport (8 atoms, 6 bands, 6,380 irreducible k-points): 2.4 min on 32 vCPUs (Intel Xeon).", "Together these used 3.5 vCPU-hours."]}}